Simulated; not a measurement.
{"formula": "Ca2MgWN4", "space_group": "Pmn2_1", "property": "band gap under pressure", "method": {"name": "r²SCAN, from cells of slightly less and more volume with the shape and atoms relaxed, at 0 K", "program": "dft", "known_error": "In our tests of r²SCAN on nine mostly stiff crystals without moments, the gap's dE/d ln V was on average 1.0 eV from the measured one and its dE/dP 7 meV per GPa, though a soft crystal's error per GPa can be many times that."}, "notes": ["The slopes leave out spin–orbit coupling, which can change them.", "The remaining notes are on the crystal's structure and ground state.", "The gap in r²SCAN is typically 20 to 30% too narrow, by our tests."], "caution": "Some of these results are doubtful; see the notes after them.", "structure": {"cell": {"a": 7.071, "b": 6.418, "c": 5.427}, "sites": [["Ca", "4b", 0.2471, 0.1762, 0], ["Mg", "2a", 0, 0.3476, 0.4828], ["W", "2a", 0, 0.6616, 0.9754], ["N", "2a", 0, 0.3936, 0.104], ["N", "2a", 0, 0.6379, 0.6376], ["N", "4b", 0.2273, 0.8069, 0.0517]], "relaxed_in": "r²SCAN", "starting_structure": "a calculated one from the Alexandria database"}, "values": {"gap_slope_with_pressure_meV_per_GPa": 26.5, "gap_slope_with_log_volume_eV": -2.57, "least_direct_gap_slope_with_log_volume_eV": null, "hydrostatic_bulk_modulus_GPa": 96.7}, "ground_state": {"method": "r²SCAN", "program": "dft", "energy_above_hull_meV_per_atom": 35, "band_gap_eV": 2.99, "band_gap_with_spin_orbit_eV": 2.98, "magnetic_order": "none"}, "notes_on_the_results": {"notes": ["With 2% less and more volume (steps of 0.02 in ln V), and the shape and atoms relaxed, the pressure changes by +1.99 and −1.88 GPa, which is a bulk modulus of 96.7 GPa. Each 1% of volume changes a by 0.29%, b by 0.09% and c by 0.62%.", "The r²SCAN gap changes by +51 meV when squeezed and by −52 meV when stretched, so dE/d ln V is −2.57 eV and dE/dP is 26.5 meV per GPa.", "The least direct gap changes by +10 meV when squeezed and by −38 meV when stretched. Those make no single slope. The squeezed side alone gives a dE/d ln V of −0.51 eV and the stretched side −1.91, and neither counts as a result.", "In this method a strain lowers the structure's energy, so it is mechanically unstable, and these results are for it with its symmetry kept."]}, "run_times": {"this_property": ["r²SCAN relaxation in a fixed cell, 8 runs (16 atoms, 160 k-points): from 14 s (3 steps) to 27 s (5 steps) on 16 vCPUs (AMD EPYC), summing to 2.5 min.", "r²SCAN single point with band energies, 2 runs (16 atoms, 48 k-points, bands at 49 k-points): 20 to 22 s each on 4 vCPUs (AMD EPYC).", "r²SCAN single point with band energies (16 atoms, 48 k-points, bands at 49 k-points): 9 s on 16 vCPUs (AMD EPYC).", "Together these used 45 vCPU-minutes."]}}